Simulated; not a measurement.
{"material": "amorphous SiO₂/largely crystalline HfO₂ with an oxide layer of 50% Tb and 50% Tm", "family": "dipole layers between amorphous silica and largely crystalline hafnia", "design": {"dopant": "Tb", "codopant": "Tm", "share": 50}, "added_cations_1e14_per_cm2": {"Tb": 3.63, "Tm": 3.63}, "method": "Learned potentials made this structure. NEP89 quenched the two films, and PET-MAD relaxed them, and then, with every mass set to 25 u, melted the middle of the stack at 5000 K, held it at 3200 K for 4.5 ps, cooled it to 1400 K in 9 ps and then to 100 K, and relaxed it. r²SCAN in our DFT code at 500 eV (PAW, Γ point, dipole correction) then relaxed it for up to 12 steps, towards 0.12 eV/Å. Atoms tagged 0 stayed where the potentials put them, and those tagged 2 moved as one body. The undoped stacks' and crystalline oxides' values were calculated beforehand in our DFT code, with the same PAW files. A threshold shift is the vacuum step of a blank, which is the same stack with a layer of HfO₂, less this stack's. The learned potential is poor for open 4f shells, so it melted Y in place of Tb, and only the DFT relaxation tells the two apart. There Tb is trivalent, with its 4f electrons held in the core, so their levels are left out of the gap. The learned potential is poor for open 4f shells, so it melted Lu in place of Tm, and only the DFT relaxation tells the two apart. There Tm is trivalent, with its 4f electrons held in the core, so their levels are left out of the gap.", "check_against_measurements": "This method missed its check: for six elements, differences between mean shifts were 0.32 V off, where 0.25 was allowed and predicting no change gives 0.44. That supports a large change's direction, and not its size. The other quantities are unchecked. No measured shift was compared for Tb. No measured shift was compared for Tm.", "limits": "There is no silicon channel, gate metal or fixed charge, and the layer was put at the interface by hand. The potentials have no explicit long-range electrostatics. PET-MAD's energies favour large dipoles more than r²SCAN's do, so it probably exaggerates differences between layers. The slab's free faces can set its gap. The melt's height is fixed by an assumed volume for each oxide, which the added thickness mostly repeats.", "note": "This is one small glass. Its step scatters from glass to glass by 0.6 to 1.2 V, depending on the layer, so only the mean of many is a prediction. A state's shares are as our DFT code divides it among the atoms, and another division would give other shares.", "caution": "Some of these results are doubtful; see the notes after them.", "zero_of_the_shifts": "The blank only adds HfO₂ to HfO₂, which should shift nothing, yet its vacuum step lies 0.26 ± 0.05 V from that of the stack with no layer, for an unknown cause. So the zero of these shifts is unsure by about that much, and those from the blank were mostly more negative than the measured ones.", "threshold_shift_of_all_cells_V": {"mean": -0.295, "standard_error": 0.077, "cells": 128, "mean_from_the_stack_with_no_layer": -0.03}, "r2SCAN": {"vacuum_step_hafnia_less_silica_eV": -1.388, "slab_gap_eV": 3.505, "highest_filled_state_shares": {"Si": 0.03, "O": 0.94, "Hf": 0.0, "Tb": 0.0, "Tm": 0.02}, "lowest_empty_state_shares": {"Si": 0.0, "O": 0.41, "Hf": 0.59, "Tb": 0.0, "Tm": 0.0}, "threshold_shift_V": 0.227, "largest_force_left_eV_per_angstrom": 0.038, "dopants": {"Tb": {"effective_coordination_number": 6.15, "oxygen_bond_angstrom": 2.34, "share_of_its_oxygens_on_Si": 0.38, "share_of_its_oxygens_on_Hf": 0.58}, "Tm": {"effective_coordination_number": 5.71, "oxygen_bond_angstrom": 2.254, "share_of_its_oxygens_on_Si": 0.58, "share_of_its_oxygens_on_Hf": 0.47}}, "Si_O_Si_bridges": 39, "oxygens_on_one_Si": 18, "O_O_bonds": 0}, "structure_from_the_learned_potentials": {"cell_angstrom": [10.5, 10.5, 30.0], "elements": "Si Si O O Si O Si O Si Si O O O O O O Si O O Si O O Si O O O O O Si O O O O Si O O Si Si O O Si O Si Si O O Si Si O O O O O O Si O O O O O O O Si O O Si O Si Si O O Si O O O O O O Hf O Hf O O O Hf O O O O O O O Hf O O Hf O O O Hf O Hf Hf Hf Hf O Hf O Hf Hf O Hf O O O O O Hf O O Hf Hf O O Hf Hf O O O O O O O O O Hf Hf O O O Hf O Hf Hf O O Tb Tm O Tb O Tm O O Tb O Tm O O O O Tb Tm O", "tags": "01010000111000011101111001001111111001100001110001010110001110011110111022211112211121111122122211112122122121122121211221212111121112221121111211111111111111111111", "positions_angstrom": [[4.026, 0.804, 6.441], [0.271, 3.783, 11.679], [7.85, 9.579, 5.595], [7.644, 6.333, 10.594], [6.425, 9.243, 6.352], [7.815, 1.216, 8.808], [9.622, 6.257, 6.27], [5.628, 2.714, 9.088], [7.167, 6.864, 12.116], [2.876, 2.416, 11.05], [1.737, 3.055, 12.008], [0.784, 2.546, 5.75], [5.471, 4.987, 5.801], [0.204, 5.222, 5.569], [9.85, 6.064, 7.888], [8.004, 8.208, 12.401], [7.184, 2.506, 9.595], [1.892, 9.602, 9.569], [6.724, 6.075, 7.862], [7.049, 5.465, 9.358], [0.235, 4.509, 10.199], [3.571, 3.833, 10.495], [9.31, 1.541, 12.757], [9.876, 7.841, 5.923], [8.093, 5.905, 5.76], [3.099, 7.766, 11.142], [2.8, 4.302, 5.689], [1.184, 4.244, 7.762], [6.356, 4.93, 14.192], [7.052, 2.315, 11.137], [1.277, 6.741, 9.421], [2.124, 1.842, 9.735], [5.588, 5.815, 15.363], [4.696, 3.965, 9.332], [5.523, 5.207, 9.975], [3.598, 0.368, 7.974], [8.024, 10.09, 8.718], [1.71, 8.11, 10.355], [7.478, 5.769, 13.313], [4.524, 2.376, 6.284], [1.084, 0.961, 6.053], [5.212, 10.276, 5.968], [9.383, 9.387, 6.164], [7.768, 9.678, 11.744], [9.713, 2.579, 11.547], [3.956, 1.448, 11.667], [1.238, 4.073, 6.15], [2.177, 0.593, 8.763], [4.113, 4.438, 7.942], [6.911, 1.52, 17.486], [6.049, 7.687, 5.954], [7.87, 7.993, 15.624], [2.629, 0.649, 5.572], [7.973, 9.423, 10.155], [8.496, 1.164, 17.125], [6.734, 9.429, 7.954], [9.28, 9.691, 7.77], [1.032, 0.646, 7.641], [7.797, 4.012, 9.178], [10.496, 1.682, 13.868], [0.622, 8.353, 11.626], [10.432, 10.447, 5.471], [4.257, 4.004, 6.384], [9.31, 2.474, 16.663], [10.471, 4.688, 13.007], [9.103, 9.061, 15.433], [9.029, 0.117, 12.096], [0.467, 5.274, 8.782], [0.824, 8.883, 13.17], [6.341, 10.287, 12.216], [9.952, 9.252, 14.057], [6.55, 6.152, 6.267], [5.52, 9.794, 23.717], [7.986, 8.375, 22.374], [2.97, 9.918, 23.83], [7.404, 2.817, 20.268], [1.106, 3.606, 15.403], [0.223, 1.412, 21.756], [3.2, 2.451, 18.211], [10.493, 9.945, 23.873], [9.822, 1.371, 23.52], [1.387, 7.68, 14.197], [0.143, 8.033, 21.734], [1.666, 6.199, 16.45], [9.589, 4.708, 23.387], [1.58, 8.344, 18.176], [6.811, 10.111, 20.102], [10.246, 6.165, 18.58], [2.902, 2.976, 20.291], [10.164, 3.26, 19.601], [3.082, 6.575, 23.758], [8.01, 4.523, 22.203], [6.202, 1.428, 19.422], [0.586, 3.034, 23.666], [8.455, 6.401, 23.848], [6.742, 9.979, 22.147], [1.316, 1.837, 18.132], [5.182, 3.479, 18.806], [5.377, 4.93, 21.697], [1.261, 5.459, 14.557], [5.55, 1.319, 21.911], [6.681, 8.045, 19.337], [4.225, 8.257, 23.268], [1.915, 3.03, 22.141], [0.123, 1.274, 19.568], [2.738, 8.284, 21.854], [1.626, 9.981, 22.224], [7.122, 3.916, 15.236], [4.277, 1.071, 23.521], [0.187, 7.988, 19.559], [1.738, 6.653, 20.097], [9.647, 8.05, 23.425], [0.395, 6.46, 23.729], [5.633, 8.167, 21.497], [2.815, 4.822, 21.913], [2.659, 4.533, 18.308], [5.803, 1.761, 24.529], [4.136, 4.617, 20.106], [3.688, 7.71, 16.749], [8.672, 2.98, 24.229], [6.951, 6.349, 22.33], [2.714, 6.576, 18.231], [8.061, 0.891, 22.799], [3.583, 2.254, 16.315], [4.344, 4.958, 23.422], [5.694, 7.74, 16.128], [10.172, 8.334, 16.459], [6.802, 6.601, 17.634], [7.463, 6.276, 20.354], [3.501, 3.035, 23.591], [0.864, 9.951, 20.229], [0.186, 4.812, 21.746], [2.838, 5.374, 13.541], [5.574, 6.787, 23.704], [2.755, 1.166, 21.999], [1.708, 6.485, 22.16], [8.57, 4.387, 20.062], [8.676, 8.195, 18.925], [6.033, 4.314, 24.209], [4.48, 6.365, 19.208], [1.802, 8.424, 16.131], [5.09, 9.046, 14.811], [8.848, 6.679, 17.19], [6.862, 2.828, 23.289], [8.576, 0.001, 15.988], [5.595, 7.214, 12.24], [4.277, 9.657, 12.818], [5.91, 2.023, 12.832], [9.63, 5.388, 15.867], [0.343, 4.118, 17.517], [4.428, 0.914, 18.625], [6.362, 4.469, 17.177], [5.896, 9.004, 17.716], [5.408, 4.18, 13.126], [4.65, 0.271, 16.278], [9.106, 0.633, 18.544], [2.127, 1.52, 14.623], [4.372, 0.985, 14.164], [1.959, 10.053, 13.232], [8.238, 4.614, 18.099], [8.016, 2.092, 13.584], [4.002, 5.824, 11.869], [9.288, 3.448, 14.761], [2.42, 10.286, 15.96]]}, "structure_after_r2SCAN": {"cell_angstrom": [10.5, 10.5, 30.0], "elements": "Si Si O O Si O Si O Si Si O O O O O O Si O O Si O O Si O O O O O Si O O O O Si O O Si Si O O Si O Si Si O O Si Si O O O O O O Si O O O O O O O Si O O Si O Si Si O O Si O O O O O O Hf O Hf O O O Hf O O O O O O O Hf O O Hf O O O Hf O Hf Hf Hf Hf O Hf O Hf Hf O Hf O O O O O Hf O O Hf Hf O O Hf Hf O O O O O O O O O Hf Hf O O O Hf O Hf Hf O O Tb Tm O Tb O Tm O O Tb O Tm O O O O Tb Tm O", "tags": "01010000111000011101111001001111111001100001110001010110001110011110111022211112211121111122122211112122122121122121211221212111121112221121111211111111111111111111", "positions_angstrom": [[4.026, 0.804, 6.441], [0.323, 3.72, 11.623], [7.85, 9.579, 5.595], [7.727, 6.33, 10.523], [6.425, 9.243, 6.352], [7.815, 1.216, 8.808], [9.622, 6.257, 6.27], [5.628, 2.714, 9.088], [7.233, 6.856, 12.026], [2.927, 2.416, 10.994], [1.794, 3.01, 11.989], [0.784, 2.546, 5.75], [5.471, 4.987, 5.801], [0.204, 5.222, 5.569], [9.85, 6.064, 7.888], [8.074, 8.182, 12.374], [7.201, 2.526, 9.555], [1.903, 9.602, 9.529], [6.724, 6.075, 7.862], [7.097, 5.454, 9.32], [0.267, 4.5, 10.187], [3.578, 3.85, 10.453], [9.404, 1.452, 12.666], [9.876, 7.841, 5.923], [8.093, 5.905, 5.76], [3.149, 7.809, 11.063], [2.8, 4.302, 5.689], [1.184, 4.244, 7.762], [6.401, 4.88, 14.043], [7.125, 2.403, 11.103], [1.333, 6.711, 9.369], [2.118, 1.856, 9.712], [5.632, 5.759, 15.206], [4.723, 3.973, 9.315], [5.579, 5.193, 9.957], [3.598, 0.368, 7.974], [8.024, 10.09, 8.718], [1.747, 8.099, 10.271], [7.52, 5.734, 13.191], [4.524, 2.376, 6.284], [1.084, 0.961, 6.053], [5.212, 10.276, 5.968], [9.383, 9.387, 6.164], [7.851, 9.633, 11.679], [9.791, 2.504, 11.463], [4.028, 1.439, 11.548], [1.238, 4.073, 6.15], [2.177, 0.593, 8.763], [4.113, 4.438, 7.942], [7.046, 1.418, 17.306], [6.049, 7.687, 5.954], [8.008, 7.915, 15.432], [2.629, 0.649, 5.572], [8.014, 9.335, 10.104], [8.631, 1.087, 16.953], [6.734, 9.429, 7.954], [9.28, 9.691, 7.77], [1.032, 0.646, 7.641], [7.827, 4.006, 9.092], [10.592, 1.612, 13.758], [0.644, 8.299, 11.511], [10.432, 10.447, 5.471], [4.257, 4.004, 6.384], [9.436, 2.401, 16.5], [10.503, 4.634, 12.928], [9.231, 8.994, 15.281], [9.14, 0.05, 11.966], [0.467, 5.274, 8.782], [0.923, 8.838, 13.025], [6.439, 10.294, 12.097], [10.074, 9.208, 13.916], [6.55, 6.152, 6.267], [5.714, 9.716, 23.447], [8.18, 8.297, 22.105], [3.165, 9.84, 23.56], [7.57, 2.738, 20.037], [1.256, 3.539, 15.228], [0.42, 1.331, 21.497], [3.36, 2.379, 17.97], [10.688, 9.868, 23.604], [10.016, 1.293, 23.251], [1.5, 7.626, 14.022], [0.326, 7.943, 21.466], [1.797, 6.149, 16.272], [9.783, 4.631, 23.118], [1.75, 8.278, 17.954], [6.962, 10.033, 19.848], [10.375, 6.074, 18.405], [3.008, 2.905, 20.023], [10.316, 3.163, 19.378], [3.276, 6.498, 23.488], [8.204, 4.445, 21.934], [6.319, 1.363, 19.228], [0.78, 2.956, 23.397], [8.649, 6.323, 23.578], [6.936, 9.902, 21.878], [1.475, 1.776, 17.853], [5.328, 3.362, 18.646], [5.555, 4.861, 21.42], [1.348, 5.408, 14.415], [5.744, 1.241, 21.642], [6.828, 7.978, 19.081], [4.419, 8.18, 22.999], [2.109, 2.952, 21.872], [0.315, 1.196, 19.312], [2.932, 8.207, 21.585], [1.821, 9.903, 21.954], [7.19, 3.868, 15.067], [4.471, 0.993, 23.251], [0.346, 7.914, 19.31], [1.943, 6.577, 19.835], [9.841, 7.972, 23.156], [0.589, 6.383, 23.46], [5.794, 8.094, 21.228], [3.01, 4.745, 21.644], [2.855, 4.478, 18.068], [5.997, 1.684, 24.259], [4.252, 4.562, 19.854], [3.818, 7.697, 16.49], [8.867, 2.903, 23.96], [7.145, 6.272, 22.061], [2.903, 6.533, 17.964], [8.255, 0.813, 22.53], [3.81, 2.262, 16.096], [4.539, 4.88, 23.153], [5.843, 7.7, 15.889], [10.308, 8.27, 16.296], [6.947, 6.558, 17.4], [7.645, 6.21, 20.098], [3.695, 2.957, 23.322], [1.051, 9.874, 19.985], [0.39, 4.74, 21.489], [2.924, 5.326, 13.406], [5.768, 6.709, 23.435], [2.949, 1.089, 21.73], [1.902, 6.407, 21.89], [8.731, 4.311, 19.804], [8.825, 8.127, 18.683], [6.227, 4.236, 23.939], [4.712, 6.249, 18.886], [1.936, 8.413, 15.921], [5.254, 8.996, 14.578], [8.982, 6.599, 17.0], [7.056, 2.75, 23.02], [8.686, -0.076, 15.816], [5.663, 7.238, 12.112], [4.361, 9.582, 12.605], [5.992, 1.977, 12.768], [9.79, 5.325, 15.686], [0.519, 4.05, 17.327], [4.547, 0.834, 18.418], [6.42, 4.443, 17.012], [6.015, 8.946, 17.48], [5.45, 4.141, 12.988], [4.804, 0.199, 16.093], [9.285, 0.532, 18.344], [2.264, 1.513, 14.445], [4.446, 0.907, 13.994], [2.049, 10.007, 13.072], [8.347, 4.551, 17.867], [8.105, 1.968, 13.501], [4.046, 5.85, 11.734], [9.365, 3.395, 14.616], [2.561, 10.268, 15.802]]}, "notes_on_the_results": {"known_limit": "Where our DFT code holds a lanthanide's 4f shell in the core, it uses pslibrary's PAW files with an added f projector. That projector was set by agreement with VASP, so a repeat in VASP isn't wholly independent. "}, "run_times": ["melt and quench of 2 cells with the learned potential PET-MAD, 64 runs (164 atoms): 1,967 to 5,433 s each on 4 vCPUs (AMD EPYC, Intel Xeon).", "r²SCAN relaxation in our DFT code, 128 runs (164 atoms): 155 to 978 s each on 16 vCPUs (AMD EPYC, Intel Xeon).", "HSE06 single point in our DFT code, 4 runs (164 atoms): 608 to 1,750 s each on 16 vCPUs (AMD EPYC, Intel Xeon)."]}